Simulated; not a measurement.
{"formula": "Hf5ZrRu4", "space_group": "P4/mmm", "property": "optical response and colour of a metal", "method": {"name": "r²SCAN", "program": "dft", "known_error": "In our tests on 21 metals, its reflectance near 633 nm missed the measured one by 4 percentage points in the median, but by 19 to 28 in copper, TiN and AuAl₂, and in an earlier test by 38 in VN."}, "notes": ["The spectrum is that of independent particles, without local fields or spin–orbit coupling. The free electrons' damping isn't calculated, but taken as 0.1 eV. The transitions between bands are smeared by 0.1 eV, and their lifetimes, which would smooth peaks and dips, are left out.", "A reflectance is a flat surface's at normal incidence, and the colour is that of its mirror reflection in daylight. They and ε are means over polarisations. The film is free-standing and has that mean ε, and the sunlight is AM1.5G. The sphere is far smaller than the wavelength, and a value for a range is a mean over photon energy.", "The lowest plasmon is taken as the first energy at which ε₁ rises through zero with an ε₂ under 2, or under 5 if that zero is sharp. The strongest peak of energy loss can lie far higher. Over 8 eV ε₁ often grazes zero, so the plasmon can be many eV wide, and another zero could have counted. Its energy hasn't been tested against measurement."], "structure": {"cell": {"a": 3.234, "c": 17.154}, "sites": [["Hf", "1a", 0, 0, 0], ["Hf", "2g", 0, 0, 0.1886], ["Hf", "2g", 0, 0, 0.3764], ["Zr", "1d", 0.5, 0.5, 0.5], ["Ru", "2h", 0.5, 0.5, 0.0941], ["Ru", "2h", 0.5, 0.5, 0.2822]], "relaxed_in": "r²SCAN", "starting_structure": "a calculated one from the Alexandria database"}, "values": {"unscreened_plasma_energy_of_free_electrons_eV": 3.49, "least_unscreened_plasma_energy_over_polarisations_eV": 2.34, "polarisation_of_plasmon_and_onset": "across c", "lowest_plasmon_eV": 13.16, "interband_onset_eV": null, "reflectance_percent": {"450 nm": 48, "550 nm": 52, "633 nm": 54, "650 nm": 54}, "permittivity_at_633_nm": {"ε1": 4.7, "ε2": 24}, "interband_ε2": {"0.5 eV": 61, "0.75 eV": 39, "1 eV": 36, "1.25 eV": 30, "1.5 eV": 27, "2 eV": 23, "3 eV": 16, "5 eV": 13}, "colour_CIELAB": {"L*": 77, "a*": 0, "b*": 4, "C*": 4}, "sunlight_absorbed_by_an_opaque_piece_percent": 44, "daylight_through_a_10_nm_film_percent": 21, "width_of_hyperbolic_range_eV": 0.0, "absorption_of_a_small_sphere_in_water_um2_per_um3": {"400 to 700 nm": 12, "700 to 1350 nm": 4.8}, "mean_interband_ε2_from_800_to_2500_nm": 36}, "ground_state": {"method": "r²SCAN", "program": "dft", "energy_above_hull_meV_per_atom": 23, "magnetic_order": "none"}, "notes_on_the_results": {"notes": ["The free electrons' plasma energy is 3.49 eV (3.9 across c and 2.3 along c). The plasmon is given for light polarised across c, where the crystal conducts best. That polarisation's ε₁ first rises through zero at 1.08 eV, but with an ε₂ of 27 that is too damped to count as a plasmon. The lowest zero that is sharp, or has little loss, is the plasmon at 13.16 eV.", "For light polarised across c, the ε₂ of the transitions between bands is already over 1 at 0.3 eV, the lowest energy that is looked at, so no onset is given. A clear window, in which it stays under 1 just above the plasmon, is looked for only where the plasmon lies under 5 eV.", "At 633 nm, depending on the polarisation, it reflects 54% across c and 52% along c, a contrast of 2 points.", "The absorption of a small sphere of it in water has no strong, clear peak between 0.5 and 5 eV, but rises to 42 μm² per μm³ by 5 eV. The sphere's plasmon needs ε₁ near −3.5 and a small ε₂.", "From 0.60 eV to 1.07 eV, ε₁ is negative for one polarisation and positive for another, and that is the widest of several such stretches. But to count as hyperbolic it has to be larger in size than ε₂ in both, and no such range is 0.05 eV wide. Within that stretch it comes nearest at 0.69 eV, where ε is −13 + 48i across c and 10 + 38i along c."]}, "run_times": {"this_property": ["r²SCAN single point with independent-particle optics (10 atoms, 507 k-points, 207 bands, k·p interpolation between the k-points): 3.0 min on 4 vCPUs (AMD EPYC)."]}}